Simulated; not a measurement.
{"material": "amorphous Si₇₀Sr₃₀ oxide", "family": "silicate glasses and oxynitrides", "design": {"base": "Si", "second": "Sr", "second_percent": 30, "third": null, "third_percent": 0, "fourth": null, "fourth_percent": 0, "nitrogen": 0}, "nominal_atomic_percent": {"O": 62.96, "Si": 25.93, "Sr": 11.11}, "method": "One cell of this glass, which learned potentials quenched from the melt and DFT then relaxed. One cell's values scatter about the glass's. Springs kept the hot anions from pairing. So fast a quench leaves more disorder than a real glass has, and the composition may really crystallise or unmix. VASP then calculated the cells in r²SCAN+rVV10 at one k-point, without spin. A cell counts as relaxed if no force is over 0.15 eV/Å. A learned potential proposes how the ions follow a strain or a field, and directions in which it slides are pinned. That can leave one cell's modulus a fifth too high. The moduli are Voigt's averages, an upper bound. Neighbours are counted within 1.32 times the cation's usual distance to its three nearest anions, and their means are over the cations. The mean bond length averages each kind of bond's median. The formation energy is from the elements' crystals and molecules, whose runs had their own cutoff and k-meshes, with no correction. The electrons' responses are plain r²SCAN's. The spectrum is of independent electrons on a finer mesh, with the empty bands raised by HSE06's shift. Tauc's line is fitted where α is 30,000 to 200,000 per cm, and no gap is given where it ends well below the cells' lowest transitions. The index is at 633 nm, from ε∞ in a finite field, with that spectrum's dispersion.", "check_against_measurements": {"summary": "Against measurements on dense films and bulk glasses of oxides and oxynitrides, this method's mean error, and its root-mean-square error in a change, were: density 1% low and 5% (45 cases); Young's modulus 18% low and 21% (29 cases); index 1% high and 3% (34 cases); dielectric constant κ 3% low and 37% (76 cases); Tauc gap 13% low and 23% (31 cases, and 1 with no value). Over amorphous materials of all sorts, they were 1% high and 2% for 50 bond lengths, and 1% high and 13% for 53 coordination numbers. No formation energy or thermal conductivity was compared.", "properties": {"density": {"bar": "met", "least_change_taken_as_resolved": "12%"}, "Young's modulus": {"bar": "missed, with an error in a change of 21% (23% among films), against a bar of 11% and 64% for predicting no change", "least_change_taken_as_resolved": "26%"}, "refractive index": {"bar": "missed, with an error in a change of 4.1% among films, against a bar of 3.5% and 19% for predicting no change", "least_change_taken_as_resolved": "7%"}, "dielectric constant κ": {"bar": "missed, with an error in a change of 37% (45% among films), against a bar of 15% and 90% for predicting no change", "least_change_taken_as_resolved": "57%"}, "Tauc gap": {"bar": "missed, with an error in a change of 23%, against a bar of 9% and 39% for predicting no change", "least_change_taken_as_resolved": "26%"}, "mean bond length": {"bar": "missed, with an error in a change of 2.7% among films, against a bar of 2% and 22% for predicting no change", "least_change_taken_as_resolved": "4%"}, "mean coordination number": {"bar": "missed, with an error in a change of 13% (15% among films), against a bar of 10% and 69% for predicting no change", "least_change_taken_as_resolved": "17%"}}}, "atoms_in_the_cell": {"O": 63, "Si": 26, "Sr": 11}, "density_g_per_cm3": 3.146, "youngs_modulus_gpa": 58.222, "mean_coordination": 4.784, "mean_bond_length_angstrom": 2.03, "formation_energy_ev_per_atom": -3.115, "static_dielectric_constant": 7.851, "refractive_index": 1.589, "tauc_gap_ev": 6.245, "bulk_modulus_gpa": 42.211, "shear_modulus_gpa": 22.92, "electronic_dielectric_constant": 2.489, "hse06_gap_between_levels_at_gamma_ev": 5.638, "failures": [], "structure_from_the_learned_potential": {"cubic_cell_side_angstrom": 11.302, "positions_angstrom": {"O": [[10.869, 0.273, 10.226], [2.087, 5.124, 2.905], [10.069, 5.13, 8.705], [7.376, 2.235, 4.939], [9.845, 7.797, 1.054], [7.287, 8.524, 1.138], [4.523, 6.059, 3.372], [10.514, 10.119, 4.72], [10.94, 0.843, 6.449], [6.65, 0.636, 9.218], [1.331, 10.852, 2.622], [3.878, 5.139, 0.92], [7.88, 8.809, 8.287], [1.095, 2.98, 1.595], [1.259, 7.275, 5.711], [6.689, 4.649, 9.201], [3.347, 9.486, 5.025], [2.922, 5.412, 6.391], [6.431, 1.198, 2.282], [9.657, 3.058, 5.949], [8.251, 2.021, 0.445], [8.659, 8.584, 3.328], [1.933, 10.415, 9.364], [5.926, 5.78, 6.893], [2.689, 7.348, 1.891], [2.787, 9.675, 0.724], [4.063, 2.973, 5.796], [3.689, 10.777, 7.374], [8.647, 1.457, 7.842], [2.86, 7.493, 10.487], [11.297, 4.114, 3.793], [6.539, 3.797, 1.665], [1.737, 0.646, 0.268], [9.888, 6.454, 4.082], [4.887, 8.217, 0.747], [3.143, 7.605, 7.669], [9.904, 9.93, 7.272], [1.106, 4.159, 9.661], [5.564, 10.131, 2.609], [4.279, 4.058, 8.198], [7.136, 6.658, 4.29], [10.815, 2.648, 8.282], [4.64, 1.084, 4.132], [5.6, 1.973, 11.287], [4.119, 0.402, 9.86], [1.725, 1.69, 9.343], [2.512, 0.748, 5.538], [7.466, 10.268, 6.024], [1.915, 3.204, 7.269], [2.382, 2.722, 3.832], [1.203, 10.069, 6.487], [4.918, 6.477, 9.28], [8.727, 4.169, 3.771], [6.03, 10.599, 0.071], [8.562, 5.88, 10.967], [9.611, 1.674, 3.591], [11.236, 6.236, 10.789], [10.125, 5.277, 1.727], [9.148, 10.372, 1.479], [1.077, 6.311, 8.267], [4.362, 9.161, 9.286], [8.731, 7.913, 5.956], [3.768, 0.586, 1.766]], "Si": [[5.929, 9.406, 1.15], [5.641, 0.585, 10.414], [3.33, 1.868, 4.776], [1.954, 6.666, 6.947], [9.895, 6.269, 0.44], [10.044, 5.023, 3.323], [3.505, 10.502, 8.955], [1.126, 0.339, 10.078], [5.478, 5.207, 8.316], [3.791, 7.643, 9.153], [8.548, 7.353, 4.42], [10.972, 10.549, 6.172], [8.429, 9.285, 6.857], [1.045, 2.932, 8.587], [9.958, 1.942, 7.081], [8.874, 2.705, 4.547], [3.241, 8.154, 0.615], [2.367, 11.049, 1.474], [3.298, 3.938, 6.898], [8.815, 8.846, 1.713], [6.828, 2.334, 1.113], [3.379, 5.844, 2.275], [1.351, 3.696, 2.986], [0.16, 5.518, 9.341], [5.079, 0.425, 2.704], [2.71, 10.509, 6.051]], "Sr": [[8.651, 3.326, 9.718], [4.909, 7.528, 5.268], [1.026, 8.68, 3.87], [6.218, 5.824, 0.345], [8.329, 11.027, 3.862], [6.434, 1.015, 6.84], [6.237, 4.409, 4.082], [10.649, 1.085, 1.53], [2.976, 3.03, 0.067], [8.236, 6.448, 8.111], [8.722, 10.737, 9.667]]}}, "structure_relaxed_by_dft": {"cubic_cell_side_angstrom": 11.257, "positions_angstrom": {"O": [[10.86, 0.26, 10.165], [2.094, 5.109, 2.945], [9.966, 5.005, 8.723], [7.348, 2.214, 4.963], [9.879, 7.819, 1.086], [7.283, 8.488, 1.136], [4.518, 6.067, 3.363], [10.504, 9.996, 4.715], [10.926, 0.803, 6.352], [6.76, 0.753, 9.267], [1.291, 10.848, 2.585], [3.848, 5.134, 0.915], [7.847, 8.776, 8.303], [1.112, 3.017, 1.511], [1.217, 7.301, 5.659], [6.597, 4.558, 9.218], [3.345, 9.459, 4.96], [2.894, 5.443, 6.356], [6.432, 1.182, 2.314], [9.663, 3.055, 5.906], [8.239, 2.06, 0.502], [8.622, 8.563, 3.337], [1.989, 10.362, 9.324], [5.875, 5.66, 6.864], [2.658, 7.33, 1.892], [2.792, 9.66, 0.725], [4.015, 3.007, 5.743], [3.746, 10.715, 7.314], [8.62, 1.365, 7.703], [2.828, 7.48, 10.444], [11.219, 4.087, 3.7], [6.494, 3.802, 1.751], [1.784, 0.683, 0.23], [9.855, 6.433, 4.045], [4.873, 8.176, 0.748], [3.071, 7.608, 7.655], [9.897, 9.857, 7.275], [1.101, 4.128, 9.592], [5.548, 10.075, 2.61], [4.168, 4.027, 8.192], [7.104, 6.641, 4.3], [10.758, 2.559, 8.248], [4.624, 1.08, 4.145], [5.586, 1.991, 0.048], [4.194, 0.429, 9.758], [1.762, 1.671, 9.233], [2.495, 0.753, 5.542], [7.452, 10.19, 6.017], [1.833, 3.227, 7.164], [2.341, 2.67, 3.771], [1.241, 10.013, 6.529], [4.881, 6.439, 9.224], [8.654, 4.162, 3.761], [6.023, 10.56, 0.071], [8.475, 6.088, 10.862], [9.564, 1.675, 3.563], [11.174, 6.22, 10.725], [9.971, 5.267, 1.669], [9.099, 10.365, 1.473], [0.982, 6.276, 8.191], [4.4, 9.113, 9.248], [8.717, 7.84, 5.981], [3.767, 0.599, 1.776]], "Si": [[5.919, 9.364, 1.15], [5.678, 0.625, 10.403], [3.297, 1.867, 4.752], [1.891, 6.679, 6.904], [9.829, 6.311, 0.409], [9.962, 5.005, 3.27], [3.555, 10.46, 8.902], [1.165, 0.34, 10.007], [5.411, 5.131, 8.303], [3.764, 7.617, 9.116], [8.524, 7.325, 4.431], [10.966, 10.449, 6.16], [8.417, 9.219, 6.865], [1.027, 2.905, 8.513], [9.944, 1.891, 6.995], [8.832, 2.703, 4.531], [3.224, 8.134, 0.618], [2.36, 11.039, 1.461], [3.234, 3.955, 6.846], [8.798, 8.832, 1.728], [6.816, 2.353, 1.179], [3.365, 5.835, 2.279], [1.344, 3.685, 2.931], [0.116, 5.46, 9.292], [5.069, 0.417, 2.72], [2.72, 10.461, 6.019]], "Sr": [[8.509, 3.09, 9.579], [4.885, 7.504, 5.264], [1.019, 8.618, 3.76], [6.194, 5.798, 0.391], [8.322, 10.987, 3.878], [6.396, 0.951, 6.831], [6.178, 4.398, 4.16], [10.607, 1.142, 1.49], [3.007, 3.047, 11.255], [8.157, 6.405, 8.235], [8.725, 10.608, 9.703]]}}, "run_times": ["melt and quench on the learned potential PET-MAD-S 1.6 (with VASP's single points, to correct its pressure), 6 runs (100 to 102 atoms): 6,147 to 9,124 s each on 4 vCPUs (AMD EPYC).", "r²SCAN+rVV10 relaxation in VASP, 6 runs (100 to 102 atoms): 250 to 1,283 s each on 16 vCPUs (AMD EPYC, Intel Xeon).", "r²SCAN response to a field in VASP, 4 runs (100 atoms): 846 to 1,772 s each on 16 vCPUs (AMD EPYC, Intel Xeon).", "r²SCAN response to a field in VASP (again, by damped steps, as the Born charges had missed their sum rule), 3 runs (100 atoms): 968 to 2,796 s each on 16 vCPUs (AMD EPYC, Intel Xeon).", "r²SCAN+rVV10 force constants in VASP, 4 runs (100 atoms): 420 to 760 s each on 16 vCPUs (AMD EPYC, Intel Xeon).", "r²SCAN+rVV10 elastic constants in VASP, 6 runs (100 to 102 atoms): 762 to 1,230 s each on 16 vCPUs (AMD EPYC, Intel Xeon).", "HSE06 levels in VASP, 4 runs (100 atoms): 158 to 318 s each on 16 vCPUs (AMD EPYC).", "r²SCAN optical spectrum in VASP, 4 runs (100 atoms): 540 to 738 s each on 16 vCPUs (AMD EPYC, Intel Xeon)."]}